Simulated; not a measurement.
{"formula": "SrCa3Pd8", "space_group": "R3m", "property": "optical response and colour of a metal", "method": {"name": "r²SCAN", "program": "dft", "known_error": "In our tests on 21 metals, its reflectance near 633 nm missed the measured one by 4 percentage points in the median, but by 19 to 28 in copper, TiN and AuAl₂, and in an earlier test by 38 in VN."}, "notes": ["The spectrum is that of independent particles, without local fields or spin–orbit coupling. The free electrons' damping isn't calculated, but taken as 0.1 eV. The transitions between bands are smeared by 0.1 eV, and their lifetimes, which would smooth peaks and dips, are left out.", "A reflectance is a flat surface's at normal incidence, and the colour is that of its mirror reflection in daylight. They and ε are means over polarisations. The film is free-standing and has that mean ε, and the sunlight is AM1.5G. The sphere is far smaller than the wavelength, and a value for a range is a mean over photon energy.", "The lowest plasmon is taken as the first energy at which ε₁ rises through zero with an ε₂ under 2, or under 5 if that zero is sharp. The strongest peak of energy loss can lie far higher. Over 8 eV ε₁ often grazes zero, so the plasmon can be many eV wide, and another zero could have counted. Its energy hasn't been tested against measurement."], "values": {"unscreened_plasma_energy_of_free_electrons_eV": 3.39, "polarisation_of_plasmon_and_onset": "none, as they are those of the mean ε", "lowest_plasmon_eV": 8.38, "interband_onset_eV": null, "reflectance_percent": {"450 nm": 46, "550 nm": 58, "633 nm": 63, "650 nm": 63}, "permittivity_at_633_nm": {"ε1": -8.4, "ε2": 19}, "interband_ε2": {"0.5 eV": 28, "0.75 eV": 35, "1 eV": 37, "1.25 eV": 35, "1.5 eV": 31, "2 eV": 17, "3 eV": 10, "5 eV": 4.6}, "plasmonic_quality_−ε1/ε2_at_633_nm": 0.45, "colour_CIELAB": {"L*": 81, "a*": 0, "b*": 10, "C*": 10}, "sunlight_absorbed_by_an_opaque_piece_percent": 41, "daylight_through_a_10_nm_film_percent": 30, "width_of_hyperbolic_range_eV": 0.0, "absorption_of_a_small_sphere_in_water_um2_per_um3": {"400 to 700 nm": 22, "700 to 1350 nm": 4.5}, "mean_interband_ε2_from_800_to_2500_nm": 34}, "structure": {"cell": {"a": 5.457, "c": 26.739}, "sites": [["Sr", "3a", 0, 0, 0], ["Ca", "3a", 0, 0, 0.1259], ["Ca", "3a", 0, 0, 0.499], ["Ca", "3a", 0, 0, 0.623], ["Pd", "3a", 0, 0, 0.3119], ["Pd", "3a", 0, 0, 0.8122], ["Pd", "9b", 0.1664, 0.8336, 0.3966], ["Pd", "9b", 0.1673, 0.8327, 0.8944]], "relaxed_in": "r²SCAN", "starting_structure": "a calculated one from the Alexandria database"}, "ground_state": {"method": "r²SCAN", "program": "dft", "energy_above_hull_meV_per_atom": 5, "magnetic_order": "none"}, "notes_on_the_results": {"notes": ["The free electrons' plasma energy is 3.39 eV (3.4 across c and 3.3 along c). The mean ε₁ first rises through zero at 0.58 eV, but with an ε₂ of 34 that is too damped to count as a plasmon. The lowest zero that is sharp, or has little loss, is the plasmon at 8.38 eV.", "Up to 8 eV, the mean ε₂ of the transitions between bands has a local peak of 39 at 0.9 eV. It is already over 1 at 0.3 eV, the lowest energy that is looked at, so no onset is given. A clear window, in which it stays under 1 just above the plasmon, is looked for only where the plasmon lies under 5 eV.", "The absorption of a small sphere of it in water has no strong, clear peak between 0.5 and 5 eV, but rises to 97 μm² per μm³ by 5 eV. The sphere's plasmon needs ε₁ near −3.5 and a small ε₂."]}, "run_times": {"this_property": ["r²SCAN single point with independent-particle optics (12 atoms, 256 k-points, 221 bands, k·p interpolation between the k-points): 3.4 min on 4 vCPUs (AMD EPYC)."]}}